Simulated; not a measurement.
{"formula": "CoPt", "space_group": "P4/nmm", "property": "electric field gradients and quadrupole couplings", "method": {"name": "r²SCAN", "program": "dft", "known_error": "These runs use the DFT code's usual PAW data, as the ground state did."}, "notes": ["The gradients are for atoms at rest. Vzz is the tensor's principal value of largest size. A coupling is the size of eQVzz/h, for the isotope's tabulated quadrupole moment Q (Stone, IAEA, INDC(NDS)-0833, 2021).", "Spin–orbit coupling is left out, which can move the gradients at and beside Pt. In our tests it moved some heavy elements' by next to nothing, and Bi's in Bi₂Se₃ by over half.", "We haven't compared a gradient at Pt with measurement, so the known error doesn't cover it.", "The gradients are those of the magnetic state, whose order, uneven filling of the orbitals or slight distortion can give a site a gradient or an asymmetry that the structure's symmetry forbids. Where it makes a site's atoms differ, the largest is given. An NQR line leaves out the hyperfine field of that order, which would split it.", "The remaining notes are on the crystal's structure and ground state.", "r²SCAN puts the magnetic metals Cr, Fe and Co too low in energy beside many of their compounds, so one that has been made can seem unstable, most of all where that element is among its competing phases.", "r²SCAN can give a metal moments that are too large, or that the real one lacks, and can choose the wrong order."], "caution": "Some of these results are doubtful; see the notes after them.", "values": {"sites": {"Co": {"Vzz_1e21_V_per_m2": 0.58, "asymmetry": 0.0, "isotope": "59Co", "quadrupole_coupling_size_MHz": 5.94, "highest_NQR_line_MHz": 1.27}, "Pt": {"Vzz_1e21_V_per_m2": 4.52, "asymmetry": 0.0, "Vzz_axis": "along c"}}}, "structure": {"origin_choice": 2, "cell": {"a": 2.723, "c": 7.121}, "sites": [["Co", "2c", 0.25, 0.25, 0.1014], ["Pt", "2c", 0.25, 0.25, 0.6474]], "relaxed_in": "r²SCAN", "starting_structure": "a calculated one from the Alexandria database"}, "ground_state": {"method": "r²SCAN", "program": "dft", "energy_above_hull_meV_per_atom": 68, "magnetic_order": "ferromagnetic"}, "notes_on_the_results": {"notes": ["By Löwdin's projections in the DFT code, Pt's d orbitals hold 9.02 electrons, and dxy + dx²−y² − (dxz + dyz)/2 − dz² is −0.05, with z along the axis of Vzz. These counts move charge from anions to cations, so they compare only between sites with like neighbours, and to about 0.03 electron. A positive imbalance makes Vzz more positive, but uneven p orbitals, which aren't counted, often outweigh it.", "The gradient at Pt is what is left of large parts that cancel.", "At Co, a coarser mesh of k-points may change the gradient by up to a quarter, or by 0.04 × 10²¹ V/m² where it is small.", "The remaining notes are on the crystal's structure and ground state.", "Another structure of this formula, a measured one (COD 1525472) in space group P4/mmm, lies 65 meV per atom below the crystal."]}, "run_times": {"this_property": ["r²SCAN single point with electric field gradients (4 atoms, 18,502 k-points, spin-polarised): 91 s on 16 vCPUs (Intel Xeon).", "r²SCAN single point with electric field gradients on a coarser k-mesh as a check (4 atoms, 7,056 k-points, spin-polarised): 75 s on 4 vCPUs (Intel Xeon).", "r²SCAN single point (4 atoms, 3,888 k-points, spin-polarised): 65 s on 4 vCPUs (AMD EPYC).", "Together these used 34 vCPU-minutes."]}}